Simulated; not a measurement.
{"formula": "Rb5Fe3O6", "space_group": "I-42d", "property": "magnetocrystalline anisotropy and orbital moments", "method": {"name": "r²SCAN with spin–orbit coupling, by second variation with a local stand-in for r²SCAN's exchange–correlation kernel in the spins' response", "program": "dft", "known_error": "On insulators with first-row d³ or high-spin d⁵ ions in our tests, it missed the measured anisotropy by up to 0.35 meV per magnetic atom."}, "notes": ["Orbital moments are means over a site's atoms, within atomic spheres, in second variation, and positive where parallel to the atom's spin.", "None of the insulators with first-row d³ or high-spin d⁵ ions that we set against measurement had a measured anisotropy over 0.3 meV per magnetic atom. Where the calculated one was larger, PBE and r²SCAN have differed by as much as a factor of two or three.", "The finest k-mesh has 128 points, with 293 empty bands and a smearing of 0.05 eV.", "The anisotropy is for 0 K, and includes the dipolar energy. We haven't tested the orbital moments against measurements.", "The remaining notes are on the crystal's structure and ground state.", "In our tests on oxides, the gap in r²SCAN with a U missed measured ones by 0.5 eV on average, and was about as often too wide as too narrow.", "r²SCAN+U can choose the wrong magnetic order, or give one to a crystal that really has none."], "caution": "Some of these results are doubtful; see the notes after them.", "structure": {"cell": {"a": 8.668, "c": 14.775}, "sites": [["Rb", "4a", 0, 0, 0], ["Rb", "8c", 0, 0, 0.2446], ["Rb", "8d", 0.2856, 0.25, 0.125], ["Fe", "4b", 0, 0, 0.5], ["Fe", "8d", 0.7591, 0.25, 0.125], ["O", "8d", 0.971, 0.25, 0.125], ["O", "16e", 0.0777, 0.1581, 0.4253]], "relaxed_in": "r²SCAN+U (U = 2.5 eV on Fe)", "starting_structure": "a calculated one from the Materials Project"}, "values": {"anisotropy_constant_MJ_per_m3": -0.52, "anisotropy_energy_meV_per_magnetic_atom": -0.3, "easy_plane_at_right_angles_to": "c", "direction_is_clear_of_the_known_error": false, "spin_magnetisation_T": 0.13, "orbital_moments_μB": {"spins along c": {"Fe1": 0.012, "Fe2": 0.013}, "spins along a": {"Fe1": 0.014, "Fe2": 0.033}}}, "ground_state": {"method": "r²SCAN+U", "program": "dft", "energy_above_hull_meV_per_atom": 3, "magnetic_order": "ferrimagnetic"}, "notes_on_the_results": {"notes": ["In the calculated order, spins are opposed in all of the Fe1–Fe2 pairs at 3.63 Å. An element's sites are numbered as they come in the structure. The real crystal's pattern can be another.", "Spin–orbit coupling is added to the collinear state by second variation. In r²SCAN the spin moments within atomic spheres are Fe1 −3.52, Fe2 3.06, O1 0.18, O2 −0.05 μB. This calculation leaves out the U, so its moments and gap differ from the ground state's. Without spin–orbit coupling, and on a rough k-mesh, the gap is about 1.7 eV.", "The spins come out lying in the plane at right angles to c. Along c they cost 0.301 meV per magnetic atom more, so K = −0.52 MJ/m³. In our tests on insulators semilocal functionals have missed by as much as this K, so which direction is easiest is in some doubt.", "In meV per magnetic atom, the energy along a less that along c is made of −0.303 from spin–orbit coupling in second variation and +0.002 from the dipolar fields of every atom's moment, an anion's too (without a sample's shape). Half the change in each element's spin–orbit energy is Rb −0.008, Fe −0.319, O +0.024. That splits what two elements cause together equally between them, and would add up to the first part if second order were exact.", "The anisotropy field 2|K|/M would be 10.4 T, but no field, magnetic hardness or energy product is given as a value where μ₀M is under 0.2 T.", "The remaining notes are on the crystal's structure and ground state.", "The lowest calculated mixture of competing phases rests on the fitted energy of Fe, with which that metal's compounds are usually off by 0.1 eV for each of its atoms, and seldom by over 0.3. Alloys and other metal-rich compounds of Fe are left out in r²SCAN+U, and one of them might lower the mixture."]}, "run_times": {"this_property": ["r²SCAN single point with force-theorem magnetic anisotropy (28 atoms, 16 k-points, spin-polarised): 4.4 min on 4 vCPUs (AMD EPYC).", "r²SCAN single point with force-theorem magnetic anisotropy (28 atoms, 16 k-points, 128-point k-mesh for the non-self-consistent bands, spin-polarised): 4.5 min on 16 vCPUs (AMD EPYC).", "pymatgen, Ewald sums of magnetic dipoles: 1 s on 4 vCPUs (AMD EPYC).", "Together these used 90 vCPU-minutes."]}}